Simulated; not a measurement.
{"formula": "NpSi2", "space_group": "I4_1/amd", "property": "orbital make-up of the electronic states", "method": {"name": "r²SCAN, with Löwdin's projections of the states", "program": "our DFT code", "known_error": "In our tests on 61 crystals, our DFT code and VASP agreed within 0.05 eV on a centre and 1 point on a share nine times in ten, but another choice of orbitals often changes a share by 10 to 60% of itself, and typically moves a centre by 0.1 eV, or by 0.3 for an early metal's d and 0.7 for a metal's p."}, "notes": ["Our DFT code projects the states on free atoms' orbitals, made orthogonal by Löwdin's method, and our own script averages over energy, so counts and shares are approximate.", "A shell's centre is the mean energy of the middle 80% of its filled states, over all its element's atoms, and its marks are the means around their 10% and 90% points. Its count includes its share of the bonds, so a formally empty shell has one too.", "Energies are from the Fermi level, and states are counted down to −12 eV, or −17 for Np 6d and Si 3p. A shell may have gaps between its marks, so its centre is a mean and needn't be a level. Weight in a distant band can pull a mark far out, and the centre too.", "In reality the 5f states of Np are much changed by spin–orbit coupling and by correlation, which are left out, so their figures are only a rough guide.", "Densities of states are of both spins, and are converged to about 5%, except beside narrow peaks and in dips. Those at the Fermi level are averaged over about 0.1 eV, so beside a steep edge they take in its tail.", "The rest of the states lies in shells that aren't named, such as most elements' outer s, or in no orbital, as between the atoms. Most metals' empty p shells aren't projected on, so their neighbours' counts and shares take in part of that weight.", "The d shell of Np is wide enough to take in part of the neighbours' states, so its weight in the filled states and at the Fermi level can be too high.", "The remaining notes are on the crystal's structure and ground state.", "A partly filled 5f shell has several states in r²SCAN, and a calculation can end in one that is up to 0.1 eV per atom above the lowest, with another gap and another ranking of the magnetic orders. In our tests, r²SCAN's volumes for metals with moments on uranium, plutonium or americium ran from 6% too small to 15% too large.", "The ground state's moments on neptunium are the spins alone, without the orbital moments that spin–orbit coupling brings. The real moments on neptunium, and their order, may be quite different, and in many such metals they vanish.", "DFT can miss strong correlation in the 5f bands of neptunium, so the real states at the Fermi level may be quite different.", "r²SCAN can give a metal moments that are too large, or that the real one lacks, and can choose the wrong order."], "caution": "The crystal's structure or ground state is in some doubt; see the notes after the results.", "structure": {"origin_choice": 2, "cell": {"a": 4.01, "c": 14.166}, "sites": [["Np", "4a", 0, 0.75, 0.125], ["Si", "8e", 0, 0.25, 0.2919]], "relaxed_in": "r²SCAN", "starting_structure": "a calculated one from the Materials Project"}, "values": {"filled_shells": {"Np 6d": {"electrons_per_atom": 2.6, "centre_eV": -3.37, "lower_mark_eV": -9.5, "upper_mark_eV": -0.8}, "Np 5f": {"electrons_per_atom": 4.2, "centre_eV": -1.02, "lower_mark_eV": -1.8, "upper_mark_eV": -0.5}, "Si 3p": {"electrons_per_atom": 2.7, "centre_eV": -4.15, "lower_mark_eV": -8.5, "upper_mark_eV": -1.5}}, "states_at_the_fermi_level_per_eV_per_atom": 0.69, "mean_states_per_eV_per_atom_in_ranges_from_the_fermi_level": {"−1.5 to 0 eV": 1.14, "−0.3 to 0 eV": 0.66, "0 to 0.3 eV": 0.74, "0 to 1.5 eV": 1.04}, "shares_at_the_fermi_level_percent": {"Np 5f": 50, "Si 3p": 19, "Np 6d": 18, "the rest": 13}, "states_at_the_fermi_level_per_eV_per_atom_of_its_element": {"Np 6d": 0.37, "Np 5f": 1.03, "Si 3p": 0.2}}, "ground_state": {"method": "r²SCAN", "program": "our DFT code", "energy_above_hull_meV_per_atom": 0, "magnetic_order": "antiferromagnetic"}, "notes_on_the_results": {"notes": ["Within 1.5 eV of the Fermi level the density of states, per eV and atom and averaged over about 0.1 eV, is highest (2.89) at −1.05 eV. It stays above half of that from −1.28 to −0.88 eV. Within 1.5 eV of the Fermi level it is lowest (0.37) at −0.50 eV.", "The remaining notes are on the crystal's structure and ground state.", "In its magnetic order, a distortion strains the crystal by up to 0.4% and shifts atoms by up to 0.06 Å, which is averaged out in the structure that is given."]}, "run_times": {"this_property": ["Our DFT code, r²SCAN single point with density of states (12 atoms, 245 k-points, 1,560-point k-mesh for the density of states, spin-polarised): 1.9 min on 16 vCPUs (AMD EPYC)."]}}